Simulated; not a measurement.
{"formula": "La3Ru8B6", "space_group": "Fmmm", "property": "plasma frequency and Fermi velocity", "method": {"name": "r²SCAN", "program": "The DFT code and BoltzTraP2 26.3.1", "known_error": "In our tests on 28 metals, its plasma frequencies missed the measured ones by 13% in the median and were mostly too high, most of all in the magnets Fe and FeSn, at 1.7 and 2.6 times the measured."}, "notes": ["BoltzTraP2 interpolated the bands from 1066 irreducible k-points. The sums over the Fermi surface are at 300 K, without spin–orbit coupling. The plasma frequency is Drude's, unscreened. All electrons are taken to have one mean free path λ, which isn't calculated. Correlations that make electrons heavier are left out."], "values": {"plasma_frequency_eV": 2.87, "rms_fermi_velocity_1e5_m_per_s": 2.55, "resistivity_times_mean_free_path_1e-16_ohm_m2": 16.4, "lowest_plasma_frequency_eV": 2.55, "highest_plasma_frequency_eV": 3.3, "resistivity_times_mean_free_path_along_best_axis_1e-16_ohm_m2": 12.0, "resistivity_times_mean_free_path_along_worst_axis_1e-16_ohm_m2": 20.1}, "structure": {"cell": {"a": 5.56, "b": 9.779, "c": 17.546}, "sites": [["La", "4a", 0, 0, 0], ["La", "8i", 0, 0, 0.181], ["Ru", "8f", 0.25, 0.25, 0.25], ["Ru", "8i", 0, 0, 0.4135], ["Ru", "16j", 0.25, 0.25, 0.0859], ["B", "8h", 0, 0.3302, 0], ["B", "16m", 0, 0.1647, 0.329]], "relaxed_in": "r²SCAN", "starting_structure": "a calculated one from the Materials Project"}, "ground_state": {"method": "r²SCAN", "program": "dft", "energy_above_hull_meV_per_atom": 42, "magnetic_order": "none"}, "notes_on_the_results": {"notes": ["The plasma frequency is 3.30 eV along a, 2.71 along c and 2.55 along b, with a root mean square of 2.87.", "The resistivity times λ is 12.0 × 10⁻¹⁶ Ω m² along a, 20.1 along b and 20.1 along c, with a harmonic mean of 16.4."]}, "run_times": {"this_property": ["r²SCAN single point with band energies, 8 runs (17 atoms, 192 k-points): from 14 s (bands at 70 k-points) to 32 s (bands at 533 k-points) on 16 vCPUs (AMD EPYC), summing to 3.2 min.", "BoltzTraP2, band interpolation and Boltzmann transport, 4 runs (17 atoms): from 4 s (10 bands, 70 irreducible k-points) to 7 s (11 bands, 1,066 irreducible k-points) on 4 vCPUs, summing to 21 s.", "Together these used 52 vCPU-minutes."]}}